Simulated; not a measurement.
{"material": "AuSn₂ with Fe on 1 of 8 Au sites and Bi on 2 of 16 Sn sites", "family": "alloyed compounds of solder joints and wire bonds", "design": {"compound": "AuSn2", "pad_additive": "Fe", "pad_percent": 10, "solder_additive": "Bi", "solder_percent": 10}, "formula": "Au7FeSn14Bi2", "started_from": "a measured structure of the plain compound (Zeitschrift für Naturforschung B 61, 108, 2006; Crystallography Open Database 7209398)", "space_group_of_that_start": "Pbca", "method": "r²SCAN, at 0 K, with the cell and atoms relaxed and without spin–orbit coupling", "check_against_measurements": {"summary": "For plain compounds the change of volume passed its check against diffraction, where differences between two missed by 1.6 percentage points (root mean square, 106 crystals), or 2.1 for those of Fe and Co (19). So did an additive's effect on it in alloys without Fe or Co, missing by 0.8 in 10 series. The heat was compared with calorimetry on 52 crystals, and on 11 additions, whose effects it missed by 3.7 kJ for each mole of atoms, against a bar of 2.5, and the energy above rivals is unchecked.", "properties": {"change of volume": {"bar": "missed, with an error in an additive's effect of 1.01 percentage points in alloys with Fe or Co, the only ones that missed, against a bar of 1 and 1.7 for predicting no change", "least_change_taken_as_resolved": "2.2 percentage points"}, "heat of reaction": {"bar": "missed, with an error in a change of 11 kJ for each mole of atoms, against a bar of 8 and 27 for predicting no change", "least_change_taken_as_resolved": "11.1 kJ/mol of atoms"}}}, "caution": "Some of these results are doubtful; see the notes after them.", "volume_change_on_forming_from_the_solid_elements_percent": -0.09, "heat_of_formation_kJ_per_mole_of_atoms": -9.92, "energy_above_its_rivals_kJ_per_mole_of_atoms": 4.55, "rivals_lowest_mixture_by_shares_of_the_atoms": {"Fe": 0.042, "Bi": 0.083, "AuSn2": 0.875}, "largest_move_of_an_atom_on_relaxing_angstrom": 0.21, "largest_strain_of_the_cells_shape_percent": 1.6, "passes_the_test_of_stability": true, "test_of_stability": "On relaxing, no atom moves by over 0.6 Å and the cell's shape strains by at most 12%. The crystal also lies at most 5 kJ for each mole of atoms above its rivals, or, if the compound without additives already lies above its own rivals, at most 5 kJ more than that.", "volume_cubic_angstrom_per_atom": 24.734, "density_g_per_cm3": 9.831, "structure_before_relaxing": {"cell_angstrom": [[6.9794, 0.0, 0.0], [0.0, 7.0937, 0.0], [0.0, 0.0, 11.9119]], "symbols": ["Au", "Au", "Au", "Au", "Au", "Au", "Au", "Fe", "Bi", "Sn", "Sn", "Sn", "Sn", "Bi", "Sn", "Sn", "Sn", "Sn", "Sn", "Sn", "Sn", "Sn", "Sn", "Sn"], "fractional_positions": [[0.0118, 0.1081, 0.1165], [0.9882, 0.8919, 0.8835], [0.4882, 0.8919, 0.6165], [0.5118, 0.1081, 0.3835], [0.5118, 0.3919, 0.8835], [0.4882, 0.6081, 0.1165], [0.9882, 0.6081, 0.3835], [0.0118, 0.3919, 0.6165], [0.1291, 0.0278, 0.6723], [0.8709, 0.9722, 0.3277], [0.3709, 0.9722, 0.1723], [0.6291, 0.0278, 0.8277], [0.6291, 0.4722, 0.3277], [0.3709, 0.5278, 0.6723], [0.8709, 0.5278, 0.8277], [0.1291, 0.4722, 0.1723], [0.1474, 0.2488, 0.4106], [0.8526, 0.7512, 0.5894], [0.3526, 0.7512, 0.9106], [0.6474, 0.2488, 0.0894], [0.6474, 0.2512, 0.5894], [0.3526, 0.7488, 0.4106], [0.8526, 0.7488, 0.0894], [0.1474, 0.2512, 0.9106]]}, "structure_after_relaxing": {"cell_angstrom": [[6.9506, 0.0074, 0.0003], [0.0075, 7.0646, -0.0638], [0.0004, -0.108, 12.0901]], "symbols": ["Au", "Au", "Au", "Au", "Au", "Au", "Au", "Fe", "Bi", "Sn", "Sn", "Sn", "Sn", "Bi", "Sn", "Sn", "Sn", "Sn", "Sn", "Sn", "Sn", "Sn", "Sn", "Sn"], "fractional_positions": [[0.00879, 0.11551, 0.11804], [0.98412, 0.87166, 0.88482], [0.5026, 0.89136, 0.61576], [0.5117, 0.12846, 0.37969], [0.51179, 0.37308, 0.88354], [0.48907, 0.61687, 0.11909], [0.99226, 0.62497, 0.37927], [0.00341, 0.38741, 0.61932], [0.12301, 0.03172, 0.66878], [0.87789, 0.99035, 0.32716], [0.36957, 0.98284, 0.17407], [0.62448, 0.00634, 0.82866], [0.6305, 0.48868, 0.3257], [0.35674, 0.51708, 0.66994], [0.86958, 0.50716, 0.82052], [0.1305, 0.47851, 0.17498], [0.14597, 0.27048, 0.42242], [0.85437, 0.72379, 0.58753], [0.35061, 0.73414, 0.91547], [0.64405, 0.25659, 0.08928], [0.66162, 0.24499, 0.58566], [0.35728, 0.76952, 0.4091], [0.85616, 0.75296, 0.09], [0.14394, 0.23554, 0.91122]]}, "additives_sites": "One ordered arrangement, the lowest that the learned potential PET-MAD found on relaxing candidates. It also gave the starting volume.", "moments_from_a_parallel_start_bohr_magnetons": [-0.0, 0.0, 0.0, -0.0, -0.0, -0.0, -0.0, 2.44, -0.02, 0.0, -0.0, -0.0, -0.0, -0.02, -0.01, -0.0, -0.03, -0.03, -0.0, 0.0, -0.02, -0.0, 0.0, 0.01], "notes_on_the_results": {"warnings": "The compound is in the lowest of the ordered structures that were tried, which isn't always the one that is known, and it may form only when hot or under pressure. Most measured compounds of Cu, Ni, Fe and Co give out more heat than is calculated, so a positive heat needn't mean that one doesn't form. The rivals are the elements and a list of binary compounds, calculated in the same way, with no solid solutions or ternary compounds. Phonons aren't tested. A second relaxation, from small moments on Fe, didn't settle, so a lower state of that kind isn't ruled out."}, "run_times": ["search of arrangements with the learned potential PET-MAD (24 atoms): 98 s on 16 vCPUs (AMD EPYC).", "r²SCAN relaxation of the cell (24 atoms): 4,876 s on 16 vCPUs (AMD EPYC).", "r²SCAN relaxation of the cell, 2 runs (24 atoms): 5,001 to 5,177 s each on 60 vCPUs (Intel Xeon).", "r²SCAN relaxation of the cell, with no result: 2,533 s on 16 vCPUs (AMD EPYC)."]}